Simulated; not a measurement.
{"formula": "Cu2CdGeTeS3", "space_group": "Cm", "property": "quasiparticle band gap", "method": {"name": "G₀W₀ from r²SCAN with the DFT code's correction for the incomplete basis, without phonons or spin–orbit coupling, but for the values that name the coupling", "program": "The DFT code, with the basis correction from", "known_error": "In our tests on 40 compounds of Cu, G₀W₀ from r²SCAN with the basis correction and the self-energy's diagonal alone missed 26 measured band gaps by 0.3 eV on average (by 14% in the median) and by 0.8 at worst, and was too wide in 6 and too narrow in 20. It lay from 0.19 eV below to 0.78 eV above the 14 measured optical gaps, which excitons can lower, and differed from them by 7% in the median. Spin–orbit coupling was included in those tests."}, "notes": ["For the gap with spin–orbit coupling, each band edge is moved as the coupling moves it in r²SCAN."], "structure": {"cell": {"a": 8.033, "b": 7.992, "c": 6.672, "beta": 125.58}, "sites": [["Cu", "4b", 0, 0.2234, 0], ["Cd", "2a", 0.4881, 0, 0.4547], ["Ge", "2a", 0.9656, 0, 0.4669], ["Te", "2a", 0.3575, 0, 0.7596], ["S", "2a", 0.8784, 0, 0.7346], ["S", "4b", 0.3474, 0.2754, 0.2073]], "relaxed_in": "r²SCAN", "starting_structure": "a calculated one from the Open Quantum Materials Database"}, "values": {"band_gap_eV": 1.16, "gap_type": "direct", "valence_top_at": "Γ", "conduction_bottom_at": "Γ", "least_direct_gap_eV": 1.16, "numerical_error_eV": 0.26, "quasiparticle_weight_at_valence_top": 0.69, "quasiparticle_weight_at_conduction_bottom": 0.75, "gap_between_the_same_states_in_r²SCAN_eV": 0.5, "gap_between_the_same_states_with_bare_exchange_eV": 8.2, "band_gap_with_spin_orbit_eV": 1.14, "least_direct_gap_with_spin_orbit_eV": 1.14}, "ground_state": {"method": "r²SCAN", "program": "dft", "energy_above_hull_meV_per_atom": 41, "band_gap_eV": 0.5, "band_gap_with_spin_orbit_eV": 0.49, "magnetic_order": "none"}, "notes_on_the_results": {"notes": ["On 72 k-points, with the screening and the empty bands cut off at 100 eV, G₀W₀'s gap is an unconverged 0.81 eV between the final edge states. Extrapolating the mesh, from 32 and 72 points, changes that by +0.07 eV. The DFT code's own correction for the incomplete basis, taken from two further runs on that finer mesh, one without it and one with it and with the program's own choice of bands and screening cutoff, changes it by +0.28 eV. The numerical error is about ±0.26 eV, mostly from the basis. The basis's share of that error isn't measured for this crystal, but is taken as 40% of the correction, and at least 0.25 eV.", "The compact d levels of Cu converge very slowly with the basis in GW, so where they form a band edge, the gap rests on the DFT code's correction for that basis, and may be off by a few tenths of an eV.", "As is usual, this G₀W₀ takes only the self-energy's diagonal, and linearises the quasiparticle equation. The weights Z are from the runs without the basis correction.", "The DFT code gives the quasiparticle levels and their correction for the basis, and our own scripts extrapolate them in k-points and interpolate them onto a denser mesh of k-points."]}, "run_times": {"this_property": ["G₀W₀@r²SCAN quasiparticle energies with their ground state (8 atoms, 32 k-points, 448 bands, 100 eV screening cutoff): 57 s on 4 vCPUs (Intel Xeon).", "G₀W₀@r²SCAN quasiparticle energies with their ground state (8 atoms, 72 k-points, 448 bands, 100 eV screening cutoff): 37 s on 16 vCPUs (AMD EPYC).", "r²SCAN single point with band energies, 2 runs (8 atoms, 128 k-points): 9 s (bands at 2 k-points) and 17 s (bands at 28 k-points) on 4 vCPUs (AMD EPYC).", "G₀W₀@r²SCAN quasiparticle energies without the basis correction, with their ground state (8 atoms, 72 k-points, 448 bands, 100 eV screening cutoff): 99 s on 4 vCPUs (Intel Xeon).", "G₀W₀@r²SCAN quasiparticle energies with the basis correction, with their ground state (8 atoms, 72 k-points, 287 bands, 100 eV screening cutoff): 1.7 min on 4 vCPUs (Intel Xeon).", "r²SCAN+SOC single point with band energies (8 atoms, 80 k-points, with a search for the band edges over many further k-points): 16 s on 16 vCPUs (Intel Xeon).", "Together these used 33 vCPU-minutes."]}}